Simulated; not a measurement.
{"formula": "LiPd2AgH2", "space_group": "Cmmm", "property": "optical response and colour of a metal", "method": {"name": "r²SCAN", "program": "dft", "known_error": "In our tests on 21 metals, its reflectance near 633 nm missed the measured one by 4 percentage points in the median, but by 19 to 28 in copper, TiN and AuAl₂, and in an earlier test by 38 in VN."}, "notes": ["The spectrum is that of independent particles, without local fields or spin–orbit coupling. The free electrons' damping isn't calculated, but taken as 0.1 eV. The transitions between bands are smeared by 0.1 eV, and their lifetimes, which would smooth peaks and dips, are left out.", "A reflectance is a flat surface's at normal incidence, and the colour is that of its mirror reflection in daylight. They and ε are means over polarisations. The film is free-standing and has that mean ε, and the sunlight is AM1.5G. The sphere is far smaller than the wavelength, and a value for a range is a mean over photon energy.", "The lowest plasmon is taken as the first energy at which ε₁ rises through zero with an ε₂ under 2, or under 5 if that zero is sharp. The strongest peak of energy loss can lie far higher."], "structure": {"cell": {"a": 5.541, "b": 8.538, "c": 2.791}, "sites": [["Li", "2a", 0, 0, 0], ["Pd", "4f", 0.25, 0.25, 0.5], ["Ag", "2b", 0.5, 0, 0], ["H", "4i", 0, 0.2373, 0]], "relaxed_in": "r²SCAN", "starting_structure": "a calculated one, made by putting other elements into a structure from the Materials Project or the Crystallography Open Database and relaxing it with the learned potential PET-OMat"}, "values": {"unscreened_plasma_energy_of_free_electrons_eV": 5.79, "least_unscreened_plasma_energy_over_polarisations_eV": 5.38, "polarisation_of_plasmon_and_onset": "along c", "lowest_plasmon_eV": 1.56, "interband_onset_eV": null, "width_of_clear_window_above_plasmon_eV": 0.0, "reflectance_percent": {"450 nm": 45, "550 nm": 45, "633 nm": 41, "650 nm": 40}, "permittivity_at_633_nm": {"ε1": 3.1, "ε2": 12}, "interband_ε2": {"0.5 eV": 14, "0.75 eV": 4.0, "1 eV": 1.6, "1.25 eV": 1.5, "1.5 eV": 5.1, "2 eV": 12, "3 eV": 9.0, "5 eV": 3.7}, "colour_CIELAB": {"L*": 73, "a*": -5, "b*": -1, "C*": 5}, "sunlight_absorbed_by_an_opaque_piece_percent": 43, "daylight_through_a_10_nm_film_percent": 34, "width_of_hyperbolic_range_eV": 0.0, "absorption_of_a_small_sphere_in_water_um2_per_um3": {"400 to 700 nm": 21, "700 to 1350 nm": 14}, "mean_interband_ε2_from_800_to_2500_nm": 4.1}, "ground_state": {"method": "r²SCAN", "program": "dft", "energy_above_hull_meV_per_atom": 42, "magnetic_order": "none"}, "notes_on_the_results": {"notes": ["The free electrons' plasma energy is 5.79 eV (5.4 along a, 5.8 along b and 6.2 along c). The plasmon is given for light polarised along c, where the crystal conducts best. With the transitions between bands, the lowest plasmon lies at 1.56 eV, where that polarisation's ε₁ rises through zero and ε₂, with the free electrons' part, is 3.2. With such a loss a zero counts only if its width is under a fifth of its energy, and this one's width is 0.20 eV, which depends on the assumed damping. By axis, the lowest plasmons are: 1.54 eV along a, none under 8 eV (a zero at 1.31 eV is too damped) along b and 1.56 eV along c.", "Up to 8 eV, the mean ε₂ of the transitions between bands has a local peak of 13 at 2.2 eV. For light polarised along c, the ε₂ of the transitions between bands is already over 1 at 0.3 eV, the lowest energy that is looked at, so no onset is given. But it falls under 1 higher up. Counting only energies below 5 eV, it stays there longest from 0.71 eV, and that stretch ends at 1.40 eV. It is over 1 at the plasmon, so no clear window, in which it would stay under 1, opens there.", "At 633 nm, by axis, ε is 4.4 + 10i along a, 0.55 + 16i along b and 4.2 + 10i along c. Depending on the polarisation, it reflects 37% along a, 49% along b and 37% along c, a contrast of 13 points by the unrounded values.", "Between 0.5 and 5 eV, a small sphere of it in water absorbs with its most prominent peak at 1.44 eV, where its cross-section for each volume is 42 μm² per μm³ and ε is −4.1 + 2.4i for the polarisation that absorbs most. By 5 eV that cross-section has risen further, to 67. The sphere's plasmon needs ε₁ near −3.5 and a small ε₂.", "From 4.19 eV to 5.26 eV, ε₁ is negative for one polarisation and positive for another, and that is the widest of several such stretches. But to count as hyperbolic it has to be larger in size than ε₂ in both, and no such range is 0.05 eV wide. Within that stretch it comes nearest at 4.79 eV, where ε is 0.74 + 4.1i along a, −0.63 + 3.4i along b and 0.34 + 4.2i along c."]}, "run_times": {"this_property": ["r²SCAN single point with independent-particle optics (6 atoms, 864 k-points, 216-point k-mesh for the optics, 64 bands, k·p interpolation between the k-points): 48 s on 4 vCPUs (Intel Xeon)."]}}